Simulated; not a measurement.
{"formula": "C15H16INO", "space_group": "P-1", "property": "effective masses", "method": {"name": "r²SCAN+rVV10 without spin–orbit coupling or phonons, as the bare bands' conductivity masses, averaged over each edge's carriers at 300 K", "program": "The DFT code and BoltzTraP2 26.3.1"}, "notes": ["A carrier's mass is the harmonic mean over directions.", "The distance to the next band is the least at one k-point, among the states within 0.1 eV of the edge.", "A density-of-states mass gives the effective density of states at 300 K, and can lie under the conductivity mass where a band isn't parabolic.", "Spin–orbit coupling on its heavy atoms can change the masses markedly.", "Values are capped at 50 mₑ. A heavier mass is only rough, and the interpolation's noise can make it far too light.", "Coordinates of k are in the reciprocal axes of the conventional cell.", "The remaining notes are on the crystal's structure and ground state.", "With spin–orbit coupling a gap in r²SCAN+rVV10 is usually too narrow, so it needn't be nearer the real one than the gap without."], "caution": "Some of these results are doubtful; see the notes after them.", "values": {"electron_mass_mₑ": 2.8, "electron_masses_by_direction_mₑ": {"at 4° from a": 1.1, "at 4° from the normal to the ac plane": 5.8, "normal to the ab plane": "over 50"}, "electron_density_of_states_mass_mₑ": 4.0, "effective_density_of_conduction_states_at_300_K_per_cm3": 2e+20, "conduction_bottom_at": "Γ", "distance_to_the_next_conduction_band_eV": 0.0, "hole_mass_mₑ": 9.7, "hole_masses_by_direction_mₑ": {"at 14° from the normal to the ac plane": 6.1, "at 23° from [1−1−1]": 8.6, "at 8° from [101]": 34}, "hole_density_of_states_mass_mₑ": 8.6, "effective_density_of_valence_states_at_300_K_per_cm3": 6.4e+20, "valence_top_at": "zone-boundary point k = (0.5, 0, 0)", "distance_to_the_next_valence_band_eV": 0.01}, "structure": {"cell": {"a": 7.239, "b": 8.272, "c": 11.809, "alpha": 89.82, "beta": 92.27, "gamma": 103.95}, "sites": [["C", "2i", -0.0126, 0.2373, 0.2226], ["C", "2i", 0.154, 0.6359, 0.6197], ["C", "2i", 0.1647, 0.7598, 0.7031], ["C", "2i", 0.1581, 0.3501, 0.223], ["C", "2i", 0.2094, 0.1229, 0.4914], ["C", "2i", 0.3043, 0.6393, 0.5513], ["C", "2i", 0.2975, 0.2142, 0.0696], ["C", "2i", 0.3338, 0.8857, 0.7136], ["C", "2i", 0.3116, 0.337, 0.1533], ["C", "2i", 0.3627, 0.5595, 0.8901], ["C", "2i", 0.3732, 0.6803, 0.9711], ["C", "2i", 0.4526, 0.2056, 0.0081], ["C", "2i", 0.4731, 0.7652, 0.5647], ["C", "2i", 0.4878, 0.8895, 0.6468], ["C", "2i", 0.4918, 0.414, 0.7481], ["H", "2i", 0.0399, 0.8687, 0.8349], ["H", "2i", 0.0284, 0.5339, 0.6101], ["H", "2i", 0.1195, 0.1533, 0.5559], ["H", "2i", 0.1455, 0.1286, 0.4066], ["H", "2i", 0.1828, 0.4553, 0.2804], ["H", "2i", 0.1625, 0.1261, 0.0537], ["H", "2i", 0.2329, 0.4653, 0.8695], ["H", "2i", 0.2309, -0.0019, 0.5058], ["H", "2i", 0.2486, 0.6843, 0.0181], ["H", "2i", 0.2975, 0.542, 0.489], ["H", "2i", 0.3433, 0.9838, 0.776], ["H", "2i", 0.3461, 0.339, 0.7506], ["H", "2i", 0.3832, 0.0128, 0.3401], ["H", "2i", 0.4067, 0.6615, 0.2312], ["H", "2i", 0.4392, 0.1105, 0.9433], ["H", "2i", 0.4843, 0.5356, 0.3366], ["O", "2i", 0.3865, 0.2456, 0.5042], ["N", "2i", 0.4845, 0.4493, 0.1694], ["I", "2i", 0.064, 0.8004, 0.2072]], "relaxed_in": "r²SCAN+rVV10", "starting_structure": "a measured one from the Crystallography Open Database"}, "ground_state": {"method": "r²SCAN+rVV10", "program": "dft", "energy_above_hull_meV_per_atom": 191, "magnetic_order": "none"}, "notes_on_the_results": {"notes": ["Electrons, whose edge lies at Γ: 1.13 mₑ at 4° from a, 5.80 at 4° from the normal to the ac plane and 220 normal to the ab plane, with a harmonic mean of 2.82. Their density-of-states mass, with all bands and valleys, is 3.97 mₑ. At the edge's own wavevector, the next band lies 0.12 eV higher. Among the states within 0.1 eV of the edge, that vertical distance falls to zero.", "HSE06 puts the valence top at zone-boundary point k = (0.5, 0, −0.5), so the holes' masses may differ from these.", "The remaining notes are on the crystal's structure and ground state.", "Its volume ends 7% smaller than in the measured structure from which it began. The calculation leaves out thermal and zero-point expansion.", "In our tests on crystals of molecules, so narrow a gap in r²SCAN+rVV10 was typically 25 to 40% narrower than HSE06's, which may itself be too narrow."], "on_the_method": {"known_error": "We have no test on crystals of molecules or on bands as narrow as its holes', whose masses depend strongly on the functional, and whose real carriers often hop as small polarons."}}, "run_times": {"this_property": ["r²SCAN+rVV10 single point with band energies, 6 runs (68 atoms, 18 k-points): from 12 s (bands at 1 k-point) to 1.9 min (bands at 320 k-points) on 16 vCPUs (Intel Xeon), summing to 5.5 min.", "BoltzTraP2, band interpolation and Boltzmann transport (68 atoms, 10 bands, 560 irreducible k-points): 6 s on 4 vCPUs (AMD EPYC).", "Together these used 88 vCPU-minutes."]}}